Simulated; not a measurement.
{"formula": "NiP2S6", "space_group": "C2", "property": "orbital make-up of the electronic states", "method": {"name": "r²SCAN+rVV10, with Löwdin's projections of the states", "program": "our DFT code", "known_error": "In our tests on 61 crystals, our DFT code and VASP agreed within 0.05 eV on a centre and 1 point on a share nine times in ten, but another choice of orbitals often changes a share by 10 to 60% of itself, and typically moves a centre by 0.1 eV, or by 0.3 for an early metal's d and 0.7 for a metal's p."}, "notes": ["Our DFT code projects the states on free atoms' orbitals, made orthogonal by Löwdin's method, and our own script averages over energy, so counts and shares are approximate.", "A shell's centre is the mean energy of the middle 80% of its filled states, over all its element's atoms, and its marks are the means around their 10% and 90% points. Its count includes its share of the bonds, so a formally empty shell has one too.", "Energies are from the valence-band top, and states are counted down to −12 eV, or −17 for P 3p and S 3p. A shell may have gaps between its marks, so its centre is a mean and needn't be a level. Weight in a distant band can pull a mark far out, and the centre too.", "The shares of the highest filled and the lowest empty state are means over any states that are degenerate with them. Those within 0.3 eV can differ, since a flatter band nearby can outweigh that state.", "The rest of the states lies in shells that aren't named, such as most elements' outer s, or in no orbital, as between the atoms. Most metals' empty p shells aren't projected on, so their neighbours' counts and shares take in part of that weight."], "caution": "The crystal's structure or ground state is in some doubt; see the notes after the results.", "structure": {"cell": {"a": 5.728, "b": 9.926, "c": 6.596, "beta": 106.27}, "sites": [["Ni", "2a", 0, 0, 0], ["P", "4c", 0.0551, 0.3331, 0.1691], ["S", "4c", 0.2288, 0.1539, 0.2425], ["S", "4c", 0.2325, 0.8471, 0.24], ["S", "4c", 0.23, 0.9988, 0.7608]], "relaxed_in": "r²SCAN+rVV10", "starting_structure": "a calculated one from the Alexandria database"}, "values": {"filled_shells": {"Ni 3d": {"electrons_per_atom": 8.5, "centre_eV": -2.73, "lower_mark_eV": -4.2, "upper_mark_eV": -1.3}, "P 3p": {"electrons_per_atom": 3.0, "centre_eV": null, "lower_mark_eV": null, "upper_mark_eV": -2.1}, "S 3p": {"electrons_per_atom": 4.4, "centre_eV": -2.84, "lower_mark_eV": -6.6, "upper_mark_eV": -0.5}}, "shares_within_0.3_eV_of_the_valence_band_top_percent": {"S 3p": 88, "Ni 3d": 4, "P 3p": 3, "the rest": 4}, "shares_within_0.3_eV_of_the_conduction_band_bottom_percent": {"S 3p": 59, "Ni 3d": 33, "P 3p": 3, "the rest": 5}, "shares_of_the_highest_filled_state_percent": {"S 3p": 92, "Ni 3d": 3, "P 3p": 2, "the rest": 3}, "shares_of_the_lowest_empty_state_percent": {"S 3p": 52, "Ni 3d": 38, "P 3p": 4, "the rest": 6}}, "ground_state": {"method": "r²SCAN+rVV10", "program": "our DFT code", "energy_above_hull_meV_per_atom": 104, "magnetic_order": "none"}, "notes_on_the_results": {"notes": ["Part of P 3p lies far down, among the s bands, which pull its lower mark down to −13.6 eV, and can pull its centre too, which comes out at −7.35 eV, so neither is given as a value.", "The remaining notes are on the crystal's structure and ground state.", "In r²SCAN+rVV10, a gap as narrow as this crystal's is often half the real one, or less."]}, "run_times": {"this_property": ["Our DFT code, r²SCAN+rVV10 single point with density of states (9 atoms, 180 k-points, 1,296-point k-mesh for the density of states): 31 s on 16 vCPUs (AMD EPYC)."]}}